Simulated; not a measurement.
{"series": "The resistance of the (21-32) twin boundary in WC type conductors", "what_changes": "the conductor, and with it any crystal structure and the boundary's lowest form, such as which element lies on its plane", "about": "These values are gathered from the members' own records, and the series may have further members that aren't given here. A pair of members is compared in the methods that have both. The methods disagree on it if two put it in opposite orders, each by more than any stated margin, and it's otherwise too close to tell if one is within that margin. Signs are counted likewise. A percentage is null where the mean size is within the margin. Agreement between methods doesn't show that they're right.", "quantities": [{"quantity": "the specific resistance at 300 K, in fΩ m²", "methods_and_checks": [{"for": ["MoP (WC type)", "TaN (WC type)"], "about": "Landauer transmission from plane-wave DFT, in r²SCAN, PBEsol and LAK (the meta-GGA of Lebeda, Aschebrock and Kümmel), across one flat, ordered boundary that r²SCAN relaxed from potentials' proposals. The resistance leaves out the perfect crystals' ballistic one. We found no usable measurement of the resistance of a boundary or fault in such a compound. On elemental metals' clean boundaries this method missed its lab check, as in earlier studies, since real polycrystals resisted up to several times as much."}, {"for": ["WC (WC type)"], "about": "Landauer transmission from plane-wave DFT, in r²SCAN, PBEsol, LAK (the meta-GGA of Lebeda, Aschebrock and Kümmel) and PBEsol+SOC (with spin–orbit coupling), across one flat, ordered boundary that r²SCAN relaxed from potentials' proposals. The resistance leaves out the perfect crystals' ballistic one. We found no usable measurement of the resistance of a boundary or fault in such a compound. On elemental metals' clean boundaries this method missed its lab check, as in earlier studies, since real polycrystals resisted up to several times as much."}], "members": [{"member": "MoP (WC type)", "r²SCAN": 2.27, "PBEsol": 2.11, "LAK": 2.44}, {"member": "TaN (WC type)", "note": "In r²SCAN, PBEsol and LAK: a crystal has few channels. ", "r²SCAN": 121.0, "PBEsol": 69.2, "LAK": 140.0}, {"member": "WC (WC type)", "r²SCAN": 8.32, "PBEsol": 7.23, "LAK": 10.1, "PBEsol+SOC": 7.67}], "agreement": {"margin": 0.02, "all methods": {"on_each_member's_sign": {"agree": 3, "disagree": 0}, "on_each_pair's_order": {"agree": 3, "disagree": 0}}, "PBEsol against r²SCAN": {"on_each_member's_sign": {"agree": 3, "disagree": 0}, "on_each_pair's_order": {"agree": 3, "disagree": 0}, "mean_difference": -17.7, "mean_absolute_difference_as_percent_of_the_mean_size": 40.3, "mean_absolute_difference_in_changes_between_members_as_percent_of_their_mean_size": 43.5}, "LAK against r²SCAN": {"on_each_member's_sign": {"agree": 3, "disagree": 0}, "on_each_pair's_order": {"agree": 3, "disagree": 0}, "mean_difference": 6.98, "mean_absolute_difference_as_percent_of_the_mean_size": 15.9, "mean_absolute_difference_in_changes_between_members_as_percent_of_their_mean_size": 15.9}}}]}